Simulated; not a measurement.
{"formula": "Y4Co3C5", "space_group": "C2/m", "property": "electric field gradients and quadrupole couplings", "method": {"name": "r²SCAN", "program": "dft", "known_error": "In our tests on 74 crystals, none a known magnet or with a U, 83 quadrupole couplings lay typically 10% from the measured ones, but small ones can be far off, and in four salts with nearly degenerate d orbitals Fe's Mössbauer splittings were mostly 1.6 to 3 times too large."}, "notes": ["The gradients are for atoms at rest. Vzz is the tensor's principal value of largest size. A coupling is the size of eQVzz/h, for the isotope's tabulated quadrupole moment Q (Stone, IAEA, INDC(NDS)-0833, 2021). A site's number counts its element's sites in the structure's order.", "The gradients are those of the magnetic state, whose order, uneven filling of the orbitals or slight distortion can give a site a gradient or an asymmetry that the structure's symmetry forbids. Where it makes a site's atoms differ, the largest is given. An NQR line leaves out the hyperfine field of that order, which would split it.", "The remaining notes are on the crystal's structure and ground state.", "r²SCAN puts the magnetic metals Cr, Fe and Co too low in energy beside many of their compounds, so one that has been made can seem unstable, most of all where that element is among its competing phases.", "r²SCAN can give a metal moments that are too large, or that the real one lacks, and can choose the wrong order."], "caution": "Some of these results are doubtful; see the notes after them.", "structure": {"cell": {"a": 11.165, "b": 3.713, "c": 9.37, "beta": 114.5}, "sites": [["Y", "4i", 0.1039, 0, 0.395], ["Y", "4i", 0.2552, 0, 0.8323], ["Co", "2a", 0, 0, 0], ["Co", "4i", 0.4566, 0, 0.166], ["C", "2b", 0, 0.5, 0], ["C", "4i", 0.3143, 0, 0.3857], ["C", "4i", 0.3983, 0, 0.3153]], "relaxed_in": "r²SCAN", "starting_structure": "a calculated one from the Alexandria database"}, "values": {"sites": {"Y1": {"Vzz_1e21_V_per_m2": 9.71, "asymmetry": 0.19}, "Y2": {"Vzz_1e21_V_per_m2": -6.12, "asymmetry": 0.04}, "Co1": {"Vzz_1e21_V_per_m2": -15.0, "asymmetry": 0.44, "Vzz_axis": "along b (towards a neighbouring C)", "isotope": "59Co", "quadrupole_coupling_size_MHz": 152, "highest_NQR_line_MHz": 31.9}, "Co2": {"Vzz_1e21_V_per_m2": -4.73, "asymmetry": 0.81, "Vzz_axis": "towards a neighbouring C", "isotope": "59Co", "quadrupole_coupling_size_MHz": 48.1, "highest_NQR_line_MHz": 9.57}, "C1": {"Vzz_1e21_V_per_m2": 2.99, "asymmetry": 0.07}, "C2": {"Vzz_1e21_V_per_m2": -2.75, "asymmetry": 0.04}, "C3": {"Vzz_1e21_V_per_m2": -4.15, "asymmetry": 0.12}}}, "ground_state": {"method": "r²SCAN", "program": "dft", "energy_above_hull_meV_per_atom": 57, "magnetic_order": "ferromagnetic", "kind_of_order_is_decided_in_this_method": false}, "notes_on_the_results": {"notes": ["By Löwdin's projections, Co1's d orbitals hold 7.72 electrons, and dxy + dx²−y² − (dxz + dyz)/2 − dz² is +0.05, with z along the axis of Vzz; Co2's d orbitals hold 7.84 electrons, and dxy + dx²−y² − (dxz + dyz)/2 − dz² is +0.48, with z along the axis of Vzz. These counts move charge from anions to cations, so they compare only between sites with like neighbours, and to about 0.03 electron. A positive imbalance makes Vzz more positive, but uneven p orbitals, which aren't counted, often outweigh it.", "At Y1, Y2, C1, C2 and C3, a coarser mesh of k-points may change the gradient by up to a quarter, or by 0.04 × 10²¹ V/m² where it is small.", "Where the asymmetry is near 1, Vzz's sign and axis say little.", "The remaining notes are on the crystal's structure and ground state.", "The magnetic order is undecided, since the lowest states are too close to rank with confidence."]}, "run_times": {"this_property": ["r²SCAN single point with electric field gradients, 2 runs (12 atoms, spin-polarised): 61 s (588 k-points) and 1.8 min (1,080 k-points) on 16 vCPUs (AMD EPYC).", "r²SCAN single point (12 atoms, 960 k-points, spin-polarised): 1.9 min on 16 vCPUs (AMD EPYC).", "Together these used 76 vCPU-minutes."]}}